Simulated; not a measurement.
{"formula": "LiPt(SO4)2", "space_group": "C2/m", "property": "effective masses", "method": {"name": "r²SCAN without spin–orbit coupling or phonons, as the bare bands' conductivity masses, averaged over each edge's carriers at 300 K", "program": "The DFT code and BoltzTraP2 26.3.1", "known_error": "We have no test on magnets or on bands as narrow as its holes', whose masses depend strongly on the functional, and whose real carriers often hop as small polarons."}, "notes": ["A carrier's mass is the harmonic mean over directions.", "The distance to the next band is the least at one k-point, among the states within 0.1 eV of the edge.", "Spin–orbit coupling on its heavy atoms can change the masses markedly.", "The moments are held in their order, which a real crystal may have lost at 300 K. Another order, even of nearly the same energy, can halve or double a heavy mass.", "Values are capped at 50 mₑ. A heavier mass is only rough, and the interpolation's noise can make it far too light.", "The remaining notes are on the crystal's structure and ground state.", "The magnetic orders were compared without spin–orbit coupling, which is strong on Pt, and can change which is lowest.", "r²SCAN can choose the wrong magnetic order, or give one to a crystal that really has none."], "caution": "Some of these results are doubtful; see the notes after them.", "structure": {"cell": {"a": 8.308, "b": 5.126, "c": 6.585, "beta": 95.78}, "sites": [["Li", "2a", 0, 0, 0], ["Pt", "2c", 0, 0, 0.5], ["S", "4i", 0.3467, 0, 0.2723], ["O", "4i", 0.2363, 0, 0.0903], ["O", "4i", 0.2752, 0, 0.4652], ["O", "8j", 0.0424, 0.2621, 0.734]], "relaxed_in": "r²SCAN", "starting_structure": "a calculated one from the Alexandria database"}, "values": {"electron_mass_mₑ": 2.0, "electron_masses_by_direction_mₑ": {"along b": 0.8, "along a": 3.7, "normal to the ab plane": "over 50"}, "electron_density_of_states_mass_mₑ": 4.6, "effective_density_of_conduction_states_at_300_K_per_cm3": 2.4e+20, "distance_to_the_next_conduction_band_of_its_spin_eV": 0.23, "hole_mass_mₑ": 8.3, "hole_masses_by_direction_mₑ": {"along b": 3.8, "along a": 10, "normal to the ab plane": "over 50"}, "hole_density_of_states_mass_mₑ": 9.4, "effective_density_of_valence_states_at_300_K_per_cm3": 7.2e+20, "distance_to_the_next_valence_band_of_its_spin_eV": 0.36}, "ground_state": {"method": "r²SCAN", "program": "dft", "energy_above_hull_meV_per_atom": 38, "magnetic_order": "antiferromagnetic"}, "notes_on_the_results": {"notes": ["Electrons: 0.80 mₑ along b, 3.68 along a and 540 normal to the ab plane, with a harmonic mean of 1.97. Their density-of-states mass, with all bands and valleys, is 4.56 mₑ. At the edge's own wavevector, the next band of its spin lies 0.41 eV higher. Among the states within 0.1 eV of the edge, that vertical distance falls to about 0.23 eV.", "Holes: 3.79 mₑ along b, 10.3 along a and 690 normal to the ab plane, with a harmonic mean of 8.28. Their density-of-states mass, with all bands and valleys, is 9.39 mₑ. At the edge's own wavevector, the next band of its spin lies 0.42 eV lower. Among the states within 0.1 eV of the edge, that vertical distance falls to about 0.36 eV.", "The gap of these bands, 1.26 eV, is well under HSE06's, 2.57, so their edges may be other states than the real ones, or have other shapes.", "The magnetic cell is twice as large as the crystal's primitive cell. That folds the bands, so the next band can be the same one, brought from another wavevector.", "The remaining notes are on the crystal's structure and ground state.", "Without a U, the gap in r²SCAN of a compound with moments on an open d shell can be several times too narrow."]}, "run_times": {"this_property": ["r²SCAN single point with band energies, 6 runs (24 atoms, 144 k-points, spin-polarised): from 13 s (bands at 1 k-point) to 2.0 min (bands at 320 k-points) on 16 vCPUs (Intel Xeon), summing to 5.4 min.", "BoltzTraP2, band interpolation and Boltzmann transport (24 atoms, 10 bands, 484 irreducible k-points): 7 s on 4 vCPUs (Intel Xeon).", "Together these used 87 vCPU-minutes."]}}